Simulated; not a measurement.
{"formula": "Cs2GeI2Br2", "space_group": "I4/mmm", "property": "electric field gradients and quadrupole couplings", "method": {"name": "r²SCAN+rVV10", "program": "dft", "known_error": "In our tests on 74 crystals, 83 quadrupole couplings of various elements lay typically 10% from the measured ones, and within 25% four times in five, though small ones can be far off."}, "notes": ["The gradients are for atoms at rest. Vzz is the tensor's principal value of largest size. A coupling is the size of eQVzz/h, for the isotope's tabulated quadrupole moment Q (Stone, IAEA, INDC(NDS)-0833, 2021).", "Spin–orbit coupling is left out, which can move the gradients at and beside I. In our tests it moved some heavy elements' by next to nothing, and Bi's in Bi₂Se₃ by over half.", "The remaining notes are on the crystal's structure and ground state.", "With spin–orbit coupling a gap in r²SCAN+rVV10 is usually too narrow, so it needn't be nearer the real one than the gap without."], "caution": "The crystal's structure or ground state is in some doubt; see the notes after the results.", "values": {"sites": {"Cs": {"Vzz_1e21_V_per_m2": -2.89, "asymmetry": 0.0, "isotope": "133Cs", "quadrupole_coupling_size_MHz": 0.239, "highest_NQR_line_MHz": 0.051}, "Ge": {"Vzz_1e21_V_per_m2": 3.63, "asymmetry": 0.0, "isotope": "73Ge", "quadrupole_coupling_size_MHz": 17.2, "highest_NQR_line_MHz": 2.86}, "I": {"Vzz_1e21_V_per_m2": 47.0, "asymmetry": 0.06, "isotope": "127I", "quadrupole_coupling_size_MHz": 782, "highest_NQR_line_MHz": 234}, "Br": {"Vzz_1e21_V_per_m2": 15.3, "asymmetry": 0.0, "Vzz_axis": "along c (towards a neighbouring Ge)", "isotope": "79Br", "quadrupole_coupling_size_MHz": 114, "highest_NQR_line_MHz": 57.0}}}, "structure": {"cell": {"a": 5.804, "c": 17.947}, "sites": [["Cs", "4e", 0, 0, 0.3535], ["Ge", "2a", 0, 0, 0], ["I", "4c", 0, 0.5, 0], ["Br", "4e", 0, 0, 0.1568]], "relaxed_in": "r²SCAN+rVV10", "starting_structure": "a calculated one from the Open Quantum Materials Database"}, "ground_state": {"method": "r²SCAN+rVV10", "program": "dft", "energy_above_hull_meV_per_atom": 54, "magnetic_order": "none"}, "notes_on_the_results": {"notes": ["By Löwdin's projections, Br's p orbital along the axis of Vzz holds 1.69 electrons, and the two across it 1.88 each on average. These counts move charge from anions to cations, so they compare only between sites with like neighbours, and to about 0.03 electron. In our tests an imbalance of under 0.2 electron followed the gradient poorly.", "The remaining notes are on the crystal's structure and ground state.", "The crystal lies 54 meV per atom above another structure of this formula, one from our own calculations in space group I4/mmm too but with its atoms arranged differently.", "At its size, the gap in r²SCAN+rVV10 is typically 20 to 40% too narrow, by our tests, and can be under half the real one."]}, "run_times": {"this_property": ["r²SCAN+rVV10 single point with electric field gradients (7 atoms, 147 k-points): 20 s on 4 vCPUs (Intel Xeon).", "r²SCAN+rVV10 single point (7 atoms, 147 k-points): 28 s on 4 vCPUs (Intel Xeon).", "Together these used 3.2 vCPU-minutes."]}}